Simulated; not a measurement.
{"formula": "Pd2PtAg5", "space_group": "Immm", "property": "orbital make-up of the electronic states", "method": {"name": "r²SCAN, with Löwdin's projections of the states", "program": "our DFT code", "known_error": "In our tests on 61 crystals, our DFT code and VASP agreed within 0.05 eV on a centre and 1 point on a share nine times in ten, but another choice of orbitals often changes a share by 10 to 60% of itself, and typically moves a centre by 0.1 eV, or by 0.3 for an early metal's d and 0.7 for a metal's p."}, "notes": ["Our DFT code projects the states on free atoms' orbitals, made orthogonal by Löwdin's method, and our own script averages over energy, so counts and shares are approximate.", "A shell's centre is the mean energy of the middle 80% of its filled states, over all its element's atoms, and its marks are the means around their 10% and 90% points. Its count includes its share of the bonds, so a formally empty shell has one too.", "Energies are from the Fermi level, and states are counted down to −12 eV. A shell may have gaps between its marks, so its centre is a mean and needn't be a level. Weight in a distant band can pull a mark far out, and the centre too.", "Densities of states are of both spins, and are converged to about 5%, except beside narrow peaks and in dips. Those at the Fermi level are averaged over about 0.1 eV, so beside a steep edge they take in its tail.", "The rest of the states lies in shells that aren't named, such as most elements' outer s, or in no orbital, as between the atoms. Most metals' empty p shells aren't projected on, so their neighbours' counts and shares take in part of that weight.", "These states are calculated without spin–orbit coupling, which would split Pt 5d."], "values": {"filled_shells": {"Pd 4d": {"electrons_per_atom": 9.5, "centre_eV": -2.18, "lower_mark_eV": -4.6, "upper_mark_eV": -0.8}, "Pt 5d": {"electrons_per_atom": 9.2, "centre_eV": -2.31, "lower_mark_eV": -4.6, "upper_mark_eV": -0.7}, "Ag 4d": {"electrons_per_atom": 9.9, "centre_eV": -4.55, "lower_mark_eV": -5.9, "upper_mark_eV": -2.8}}, "states_at_the_fermi_level_per_eV_per_atom": 0.36, "mean_states_per_eV_per_atom_in_ranges_from_the_fermi_level": {"−1.5 to 0 eV": 1.05, "−0.3 to 0 eV": 0.39, "0 to 0.3 eV": 0.32, "0 to 1.5 eV": 0.3}, "shares_at_the_fermi_level_percent": {"Pd 4d": 31, "Pt 5d": 27, "Ag 4d": 6, "the rest": 35}, "states_at_the_fermi_level_per_eV_per_atom_of_its_element": {"Pd 4d": 0.45, "Pt 5d": 0.78, "Ag 4d": 0.036}}, "structure": {"cell": {"a": 2.765, "b": 9.057, "c": 10.538}, "sites": [["Pd", "4i", 0, 0, 0.2364], ["Pt", "2b", 0, 0.5, 0.5], ["Ag", "2c", 0.5, 0.5, 0], ["Ag", "8l", 0, 0.2663, 0.1292]], "relaxed_in": "r²SCAN", "starting_structure": "a calculated one from the Alexandria database"}, "ground_state": {"method": "r²SCAN", "program": "our DFT code", "energy_above_hull_meV_per_atom": 89, "magnetic_order": "none"}, "notes_on_the_results": {"notes": ["Within 1.5 eV of the Fermi level the density of states, per eV and atom and averaged over about 0.1 eV, is highest (1.99) at −1.05 eV. Within 1.5 eV of the Fermi level it is lowest (0.27) at +1.25 eV."]}, "run_times": {"this_property": ["Our DFT code, r²SCAN single point with density of states (8 atoms, 13×13×13 k-mesh, 25×25×25 k-mesh for the density of states): 1.9 min on 16 vCPUs (Intel Xeon)."]}}